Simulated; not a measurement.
{"formula": "MnAl5", "space_group": "P6_322", "property": "altermagnetism and spin splitting", "method": {"name": "r²SCAN", "program": "dft", "known_error": "Its classing of a given order agreed with a second analysis for all 137 antiferromagnets in our tests, so it is as sure as the calculated order and structure."}, "notes": ["The remaining notes are on the crystal's structure and ground state.", "r²SCAN can give a metal moments that are too large, or that the real one lacks, and can choose the wrong order."], "caution": "The crystal's structure or ground state is in some doubt; see the notes after the results.", "structure": {"cell": {"a": 4.81, "c": 8.942}, "sites": [["Mn", "2c", "1/3", "2/3", 0.25], ["Al", "2b", 0, 0, 0.25], ["Al", "2d", "1/3", "2/3", 0.75], ["Al", "6g", 0.6592, 0, 0]], "relaxed_in": "r²SCAN", "starting_structure": "a calculated one from the Open Quantum Materials Database"}, "values": {"is_altermagnet": false, "largest_spin_moment_within_a_sphere_μB": 2.98, "best_other_order_less_best_altermagnet_meV_per_magnetic_atom": -54}, "ground_state": {"method": "r²SCAN", "program": "dft", "energy_above_hull_meV_per_atom": 43, "magnetic_order": "antiferromagnetic"}, "notes_on_the_results": {"notes": ["In the calculated order, spins are opposed in 2/3 of the Mn–Mn pairs at 4.81 Å and in 1/3 at 5.26 Å. The real crystal's pattern can be another.", "It isn't an altermagnet, since a translation takes one spin's atoms to the other's, which makes the two spins' bands the same at every k-point. Of the orders that were searched, the best altermagnet lies 54 meV per Mn higher. That compares the best order of each sort on the structure and k-points of the search's rougher runs, and so leaves out what each gains by relaxing.", "The remaining notes are on the crystal's structure and ground state.", "In its magnetic order, a distortion strains the crystal by up to 0.8% and shifts atoms by up to 0.01 Å, which is averaged out in the structure that is given."]}}